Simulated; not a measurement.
{"formula": "La2RuIr3Si4", "space_group": "P-4m2", "property": "plasma frequency and Fermi velocity", "method": {"name": "r²SCAN", "program": "The DFT code and BoltzTraP2 26.3.1", "known_error": "In our tests on 28 metals, its plasma frequencies missed the measured ones by 13% in the median and were mostly too high, most of all in the magnets Fe and FeSn, at 1.7 and 2.6 times the measured."}, "notes": ["BoltzTraP2 interpolated the bands from 300 irreducible k-points. The sums over the Fermi surface are at 300 K, without spin–orbit coupling. The plasma frequency is Drude's, unscreened. All electrons are taken to have one mean free path λ, which isn't calculated. Correlations that make electrons heavier are left out."], "values": {"plasma_frequency_eV": 3.84, "rms_fermi_velocity_1e5_m_per_s": 4.52, "resistivity_times_mean_free_path_1e-16_ohm_m2": 16.4, "lowest_plasma_frequency_eV": 1.7, "highest_plasma_frequency_eV": 4.54, "resistivity_times_mean_free_path_along_best_axis_1e-16_ohm_m2": 12.0, "resistivity_times_mean_free_path_along_worst_axis_1e-16_ohm_m2": 63.8}, "structure": {"cell": {"a": 4.241, "c": 9.792}, "sites": [["La", "2g", 0, 0.5, 0.2523], ["Ru", "1a", 0, 0, 0], ["Ir", "1b", 0.5, 0.5, 0], ["Ir", "2g", 0, 0.5, 0.6256], ["Si", "1c", 0.5, 0.5, 0.5], ["Si", "1d", 0, 0, 0.5], ["Si", "2g", 0, 0.5, 0.8789]], "relaxed_in": "r²SCAN", "starting_structure": "a calculated one from the Alexandria database"}, "ground_state": {"method": "r²SCAN", "program": "dft", "energy_above_hull_meV_per_atom": 37, "magnetic_order": "none"}, "notes_on_the_results": {"notes": ["The plasma frequency is 4.54 eV in the ab plane and 1.70 along c, with a root mean square of 3.84. On their own k-mesh, these sums have 0.49 states per eV and atom at the Fermi level.", "The resistivity times λ is 12.0 × 10⁻¹⁶ Ω m² in the ab plane and 63.8 along c, with a harmonic mean of 16.4.", "The remaining notes are on the crystal's structure and ground state.", "Another structure of this formula, one built by analogy with a form of Nd₂RuRh₃Si₄, in space group P-4m2 too but with its atoms arranged differently, lies 37 meV per atom below the crystal."]}, "run_times": {"this_property": ["r²SCAN single point with band energies (10 atoms, 256 k-points, bands at 56 k-points): 33 s on 4 vCPUs (Intel Xeon).", "r²SCAN single point with band energies, 4 runs (10 atoms, 256 k-points): from 10 s (bands at 126 k-points) to 62 s (bands at 320 k-points) on 16 vCPUs, summing to 2.0 min.", "BoltzTraP2, band interpolation and Boltzmann transport, 3 runs (10 atoms, 8 bands): from 4 s (56 irreducible k-points) to 5 s (300 irreducible k-points) on 4 vCPUs (AMD EPYC), summing to 13 s.", "Together these used 35 vCPU-minutes."]}}